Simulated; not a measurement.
{"material": "amorphous Ta₀.₉Be₀.₁O₂.₀₁N₀.₂₂ on monolayer WSe₂", "family": "amorphous insulators on monolayer channels", "design": {"channel": "WSe2", "host": "Ta", "guest": "Be", "share": 0.1, "nitrogen": 0.1}, "what": "one periodic stack of amorphous Ta₀.₉Be₀.₁O₂.₀₁N₀.₂₂ and monolayer WSe₂, with two interfaces", "formula": "Be4Ta35W12H8N9O82Se24", "method": "A stack is periodic, with one perfect trigonal prismatic sheet of 12 formula units between the two faces of a film of the insulator. The film was melted and quenched alone by the learned potential PET-MAD, with every mass set to 25 u, and four hydrogens on each face, which extra anions balance (two H₂O in an oxide). Restraints kept it within 21 Å, the anions apart, and each hydrogen on an anion near its face. That potential, with D3's dispersion, laid the sheet on the film and set the stack's height. Then r²SCAN+rVV10 relaxed its atoms for up to about eight steps at Γ, and r²SCAN at one other k-point lined up the sheet and the film's middle by the potentials at their atoms. The insulator's edges are medians over 6 cells of the glass alone, which PET-MAD quenched and r²SCAN relaxed. They are from PBE0 with 1/ε∞ of exact exchange, in one snapshot of PET-MAD's zero-point and 300 K vibrations. The sheet is cut from the 2H crystal, as r²SCAN+rVV10 relaxes that. Its edges are the free sheet's in HSE06, each moved as spin–orbit coupling moves r²SCAN's. The code is our DFT code, but for the crystal, the spin–orbit shifts and the glass's ε∞, which are VASP's.", "check_against_measurements": {"summary": "This method failed its check, against 20 barriers for holes by photoemission on MoS₂ and WS₂ of one or more layers. A change of insulator was 1.31 eV off (root mean square), where 0.5 was allowed and predicting no change gives 1.28. The values were 1.0 eV off, and the worst, one each of TiO₂ and ZnO, 2.5 eV. Three changes of channel on silica were 0.95 eV off, against 0.57. Six conduction edges by internal photoemission were from 0.4 eV too low to 1.4 eV too high. These figures are from before hydrogen was tethered to the anions in the melt. The channel's gap, which the barrier for electrons subtracts, is unchecked, as are the density, the permittivity and the bonds.", "properties": {}}, "caveats": ["The barriers rest on the dipoles of the film's faces, which the potential and the assumed amount of hydrogen set, and the standard errors leave that out. The potential feels no long-range field, and nothing keeps a film unpolarised. So a stack's barriers are for the film's middle, between faces whose own can differ by 2 eV. An insulator that is grown on a sheet may meet it quite differently, and its screening of the sheet's gap isn't included.", "A stack has a gap if r²SCAN gives it over 0.3 eV at its one k-point. The others are averaged in, and the mean is unsound if they are the majority.", "By our own rule, a cell is partly crystallised if its cations' strongest Bragg peak is over half a perfect crystal's. Glassy ones have 0.15 to 0.4 of it, and some lie between.", "The hybrid's gaps of these glasses can miss those of real films by about 2 eV either way. Silica's is 9.9 eV against a measured 8.9 (Afanas'ev and Stesmans, 2000).", "The quick quench leaves defects in some films, such as molecules of water, or silicon with under four anions."], "this_stack": {"electron_barrier_ev": 0.097, "hole_barrier_ev": 2.815, "r2scan_gap_at_one_k_point_ev": 1.669}, "mean_of_all_stacks": {"electron_barrier_ev": 0.131, "hole_barrier_ev": 2.779, "percent_with_a_gap": 100.0}, "partly_crystallised": false, "strongest_bragg_peak_of_the_cations": 0.216, "closest_pair_across_without_hydrogen": {"atoms": "Se–O", "angstrom": 3.05}, "hydrogens_on_no_anion": 0, "oxygens_with_two_or_more_hydrogens": 0, "quench_ps": 14.4, "structure_from_learned_potential": {"lattice_angstrom": [[11.424, 0.0, 0.0], [-5.712, 9.894, 0.0], [0.0, 0.0, 27.926]], "sites_fractional": [["W", 0.153, 0.6567, 0.0653], ["Se", 0.8205, 0.3242, 0.0045], ["Se", 0.8215, 0.325, 0.1228], ["W", 0.3198, 0.9903, 0.0652], ["Se", 0.9862, 0.657, 0.0062], ["Se", 0.9856, 0.6567, 0.1246], ["W", 0.1539, 0.1571, 0.0644], ["Se", 0.8206, 0.8228, 0.0048], ["Se", 0.819, 0.8235, 0.1239], ["W", 0.3202, 0.4898, 0.0644], ["Se", 0.9876, 0.1571, 0.0044], ["Se", 0.9861, 0.1568, 0.1235], ["W", 0.4858, 0.8223, 0.0642], ["Se", 0.1543, 0.4919, 0.0049], ["Se", 0.1534, 0.4894, 0.1241], ["W", 0.4867, 0.3236, 0.0646], ["Se", 0.1539, 0.9896, 0.0053], ["Se", 0.1529, 0.9906, 0.1246], ["W", 0.6529, 0.6561, 0.0643], ["Se", 0.3206, 0.3235, 0.0045], ["Se", 0.3199, 0.3235, 0.1242], ["W", 0.8205, 0.9899, 0.0639], ["Se", 0.4863, 0.6565, 0.0046], ["Se", 0.4865, 0.6566, 0.1239], ["W", 0.6537, 0.157, 0.064], ["Se", 0.3185, 0.8231, 0.0063], ["Se", 0.3204, 0.8233, 0.1246], ["W", 0.8189, 0.4904, 0.0644], ["Se", 0.486, 0.1559, 0.0051], ["Se", 0.4882, 0.1574, 0.1242], ["W", 0.9866, 0.824, 0.065], ["Se", 0.6527, 0.4896, 0.0047], ["Se", 0.6531, 0.4904, 0.1242], ["W", 0.9877, 0.3241, 0.0639], ["Se", 0.6528, 0.9894, 0.0046], ["Se", 0.6532, 0.9885, 0.1227], ["O", 0.4431, 0.4625, 0.829], ["Ta", 0.0698, 0.5097, 0.3189], ["Ta", 0.1044, 0.8418, 0.5783], ["O", 0.2429, 0.8519, 0.5457], ["O", 0.4119, 0.3117, 0.2922], ["Ta", 0.6809, 0.7718, 0.4479], ["N", 0.1917, 0.8198, 0.6439], ["O", 0.3109, 0.7267, 0.487], ["O", 0.9232, 0.7994, 0.239], ["O", 0.9806, 0.6502, 0.5803], ["Ta", 0.0021, 0.8836, 0.297], ["O", 0.3194, 0.9662, 0.836], ["O", 0.2525, 0.3249, 0.6145], ["O", 0.0277, 0.0773, 0.4527], ["N", 0.5381, 0.433, 0.4839], ["O", 0.7136, 0.3736, 0.4218], ["O", 0.2263, 0.6324, 0.5862], ["O", 0.5608, 0.0805, 0.5835], ["Ta", 0.7154, 0.0994, 0.8], ["N", 0.7082, 0.7272, 0.5168], ["O", 0.2778, 0.0367, 0.4801], ["O", 0.424, 0.1295, 0.6537], ["Ta", 0.5815, 0.4405, 0.4174], ["O", 0.4457, 0.4766, 0.384], ["Ta", 0.7874, 0.2279, 0.274], ["O", 0.9351, 0.2374, 0.4744], ["Ta", 0.1016, 0.9602, 0.4567], ["N", 0.9634, 0.5418, 0.3654], ["O", 0.9366, 0.4203, 0.2736], ["Ta", 0.6088, 0.4133, 0.284], ["O", 0.199, 0.3809, 0.4491], ["Ta", 0.8769, 0.8405, 0.6706], ["Ta", 0.4241, 0.0536, 0.7823], ["O", 0.4573, 0.8196, 0.5688], ["O", 0.4491, 0.1099, 0.3429], ["O", 0.6667, 0.3043, 0.2555], ["Be", 0.9412, 0.3221, 0.7923], ["O", 0.7659, 0.91, 0.4016], ["N", 0.1635, 0.9792, 0.3896], ["O", 0.901, 0.8378, 0.6034], ["O", 0.2208, 0.6615, 0.7215], ["Ta", 0.848, 0.1387, 0.6986], ["N", 0.1508, 0.7393, 0.904], ["O", 0.3095, 0.9786, 0.7306], ["O", 0.982, 0.1004, 0.5468], ["O", 0.4092, 0.2243, 0.776], ["Ta", 0.853, 0.9131, 0.5465], ["O", 0.6711, 0.5621, 0.2497], ["O", 0.0142, 0.8923, 0.5235], ["Be", 0.3144, 0.7634, 0.5426], ["O", 0.4708, 0.2665, 0.5619], ["N", 0.1581, 0.0831, 0.2983], ["Ta", 0.0366, 0.7358, 0.3784], ["O", 0.2046, 0.6591, 0.2868], ["Ta", 0.8369, 0.5079, 0.6165], ["O", 0.7765, 0.9561, 0.4877], ["O", 0.0741, 0.4503, 0.7875], ["Ta", 0.4195, 0.2236, 0.4926], ["O", 0.2667, 0.4054, 0.7518], ["O", 0.2638, 0.5238, 0.656], ["O", 0.4581, 0.6702, 0.7602], ["O", 0.2669, 0.5927, 0.383], ["O", 0.1711, 0.0178, 0.6084], ["Ta", 0.581, 0.9401, 0.6096], ["N", 0.7446, 0.9941, 0.7485], ["Ta", 0.8492, 0.0904, 0.432], ["O", 0.6999, 0.633, 0.4197], ["O", 0.2009, 0.2384, 0.3682], ["O", 0.9909, 0.5203, 0.6554], ["Ta", 0.6157, 0.55, 0.6766], ["Ta", 0.5629, 0.2342, 0.6099], ["O", 0.8969, 0.0124, 0.6719], ["O", 0.7381, 0.1543, 0.2114], ["O", 0.5055, 0.9414, 0.7741], ["Ta", 0.173, 0.6449, 0.6534], ["Ta", 0.0342, 0.1569, 0.3188], ["Ta", 0.2855, 0.1272, 0.356], ["O", 0.1204, 0.3849, 0.5475], ["O", 0.4131, 0.5423, 0.5434], ["O", 0.5655, 0.5735, 0.6149], ["Be", 0.6761, 0.2412, 0.4494], ["O", 0.94, 0.1993, 0.2722], ["Ta", 0.2978, 0.8059, 0.8679], ["Ta", 0.2318, 0.0013, 0.6706], ["O", 0.9445, 0.1686, 0.3754], ["O", 0.2884, 0.6701, 0.8265], ["O", 0.609, 0.1849, 0.8004], ["O", 0.7251, 0.5171, 0.5659], ["Ta", 0.2187, 0.3206, 0.6808], ["O", 0.7651, 0.3264, 0.5992], ["O", 0.2073, 0.1574, 0.6942], ["O", 0.1208, 0.8135, 0.3137], ["O", 0.4494, 0.8605, 0.9078], ["O", 0.0368, 0.2771, 0.6861], ["O", 0.8734, 0.2183, 0.8328], ["O", 0.4161, 0.2471, 0.4152], ["O", 0.6196, 0.5031, 0.7485], ["Ta", 0.2649, 0.4238, 0.389], ["O", 0.561, 0.1888, 0.4843], ["O", 0.7032, 0.1331, 0.4211], ["Ta", 0.3505, 0.751, 0.424], ["O", 0.6528, 0.0463, 0.303], ["Ta", 0.5904, 0.0805, 0.3592], ["O", 0.7499, 0.2705, 0.3418], ["O", 0.7129, 0.1056, 0.6569], ["O", 0.7303, 0.9271, 0.5897], ["Ta", 0.4418, 0.3974, 0.7662], ["O", 0.4265, 0.4167, 0.693], ["O", 0.2552, 0.2392, 0.5091], ["Be", 0.7884, 0.4118, 0.3696], ["Ta", 0.2723, 0.4878, 0.5855], ["O", 0.4858, 0.914, 0.3912], ["Ta", 0.096, 0.2471, 0.5044], ["O", 0.1351, 0.3858, 0.33], ["O", 0.0387, 0.8879, 0.6996], ["O", 0.8163, 0.6331, 0.6634], ["O", 0.6695, 0.9819, 0.8569], ["O", 0.6766, 0.4559, 0.3465], ["O", 0.2112, 0.7795, 0.4028], ["O", 0.9017, 0.7684, 0.3481], ["O", 0.9882, 0.7727, 0.4411], ["O", 0.6429, 0.398, 0.653], ["Ta", 0.5811, 0.8254, 0.7269], ["N", 0.6843, 0.7468, 0.6983], ["Ta", 0.5936, 0.5541, 0.5429], ["O", 0.5039, 0.8487, 0.6702], ["O", 0.5038, 0.7141, 0.4381], ["Ta", 0.2486, 0.5662, 0.7698], ["O", 0.8408, 0.2527, 0.7489], ["O", 0.9015, 0.9767, 0.3121], ["H", 0.6639, 0.1562, 0.1957], ["H", 0.8342, 0.7158, 0.2382], ["H", 0.3412, 0.2681, 0.2686], ["H", 0.1994, 0.7432, 0.2896], ["H", 0.7435, 0.0199, 0.8794], ["H", 0.0647, 0.6982, 0.923], ["H", 0.5376, 0.9048, 0.8905], ["H", 0.495, 0.5553, 0.8388]]}, "structure_after_r2scan": {"lattice_angstrom": [[11.424, 0.0, 0.0], [-5.712, 9.894, 0.0], [0.0, 0.0, 27.926]], "sites_fractional": [["W", 0.1145, 0.6609, 0.0676], ["Se", 0.7816, 0.3278, 0.0073], ["Se", 0.782, 0.3301, 0.1264], ["W", 0.2812, 0.9941, 0.0678], ["Se", 0.9482, 0.6617, 0.0078], ["Se", 0.9473, 0.6605, 0.1273], ["W", 0.1144, 0.1606, 0.0675], ["Se", 0.7815, 0.8276, 0.0077], ["Se", 0.7811, 0.8274, 0.1274], ["W", 0.2814, 0.4941, 0.0675], ["Se", 0.9482, 0.1609, 0.0075], ["Se", 0.9484, 0.1611, 0.1274], ["W", 0.4464, 0.8261, 0.0672], ["Se", 0.115, 0.4946, 0.0076], ["Se", 0.1145, 0.494, 0.1274], ["W", 0.4481, 0.3275, 0.0674], ["Se", 0.1149, 0.9941, 0.0078], ["Se", 0.1144, 0.9942, 0.1276], ["W", 0.6143, 0.6607, 0.0675], ["Se", 0.2811, 0.3274, 0.0077], ["Se", 0.2814, 0.3274, 0.1273], ["W", 0.7821, 0.9945, 0.0675], ["Se", 0.4475, 0.6602, 0.0075], ["Se", 0.4477, 0.6605, 0.1273], ["W", 0.6149, 0.1614, 0.0672], ["Se", 0.2808, 0.8277, 0.008], ["Se", 0.2809, 0.827, 0.1276], ["W", 0.7809, 0.4949, 0.067], ["Se", 0.4476, 0.1604, 0.0076], ["Se", 0.4486, 0.1613, 0.1274], ["W", 0.9481, 0.8278, 0.0677], ["Se", 0.6138, 0.4943, 0.0074], ["Se", 0.6145, 0.4942, 0.1272], ["W", 0.9482, 0.3276, 0.0673], ["Se", 0.6146, 0.9937, 0.0077], ["Se", 0.6129, 0.9919, 0.126], ["O", 0.4489, 0.4553, 0.8277], ["Ta", 0.1011, 0.5259, 0.3208], ["Ta", 0.1092, 0.8326, 0.5769], ["O", 0.2468, 0.8389, 0.5449], ["O", 0.4371, 0.3183, 0.2897], ["Ta", 0.6979, 0.7823, 0.4456], ["N", 0.1927, 0.8082, 0.6432], ["O", 0.3244, 0.7305, 0.484], ["O", 0.9362, 0.8085, 0.2376], ["O", 0.9795, 0.6431, 0.5781], ["Ta", 0.0141, 0.8912, 0.2956], ["O", 0.3209, 0.9479, 0.8352], ["O", 0.2597, 0.3174, 0.6157], ["O", 0.0424, 0.0816, 0.4515], ["N", 0.5578, 0.4392, 0.483], ["O", 0.7386, 0.3861, 0.4221], ["O", 0.248, 0.6284, 0.589], ["O", 0.5558, 0.0729, 0.5824], ["Ta", 0.7151, 0.0797, 0.7993], ["N", 0.7216, 0.7338, 0.5146], ["O", 0.3044, 0.0343, 0.479], ["O", 0.419, 0.121, 0.6532], ["Ta", 0.605, 0.4511, 0.4161], ["O", 0.4678, 0.4844, 0.3833], ["Ta", 0.815, 0.2409, 0.2746], ["O", 0.9565, 0.2461, 0.476], ["Ta", 0.1259, 0.9735, 0.4578], ["N", 0.987, 0.5556, 0.365], ["O", 0.9692, 0.4311, 0.2758], ["Ta", 0.6339, 0.4254, 0.2832], ["O", 0.218, 0.3872, 0.4487], ["Ta", 0.8745, 0.8312, 0.6683], ["Ta", 0.4227, 0.0393, 0.7818], ["O", 0.4707, 0.8172, 0.5641], ["O", 0.4738, 0.122, 0.3416], ["O", 0.7013, 0.3228, 0.2564], ["Be", 0.9392, 0.3042, 0.7915], ["O", 0.7799, 0.9235, 0.3998], ["N", 0.186, 0.9941, 0.3901], ["O", 0.9024, 0.8321, 0.6015], ["O", 0.214, 0.6506, 0.7222], ["Ta", 0.8466, 0.128, 0.6968], ["N", 0.1409, 0.7141, 0.9008], ["O", 0.3059, 0.9663, 0.7303], ["O", 0.9977, 0.1061, 0.5465], ["O", 0.4137, 0.2133, 0.7757], ["Ta", 0.8675, 0.9195, 0.5453], ["O", 0.6969, 0.575, 0.2498], ["O", 0.0306, 0.8991, 0.5231], ["Be", 0.326, 0.7585, 0.5399], ["O", 0.4743, 0.2637, 0.5602], ["N", 0.1766, 0.09, 0.297], ["Ta", 0.0554, 0.7493, 0.3777], ["O", 0.227, 0.6763, 0.2871], ["Ta", 0.8361, 0.5034, 0.616], ["O", 0.7941, 0.9628, 0.4862], ["O", 0.0712, 0.4335, 0.7859], ["Ta", 0.4386, 0.2239, 0.4895], ["O", 0.2656, 0.3893, 0.7526], ["O", 0.2718, 0.5154, 0.6609], ["O", 0.4538, 0.6554, 0.7547], ["O", 0.2834, 0.5997, 0.3809], ["O", 0.172, 0.0059, 0.608], ["Ta", 0.5865, 0.9376, 0.6067], ["N", 0.7427, 0.9791, 0.7454], ["Ta", 0.8727, 0.1015, 0.4318], ["O", 0.7211, 0.6436, 0.419], ["O", 0.2305, 0.2494, 0.3671], ["O", 0.9916, 0.5137, 0.6531], ["Ta", 0.6082, 0.5401, 0.6756], ["Ta", 0.5579, 0.2262, 0.6094], ["O", 0.8976, 0.0047, 0.6697], ["O", 0.762, 0.1596, 0.2138], ["O", 0.5026, 0.9261, 0.768], ["Ta", 0.1759, 0.6343, 0.6536], ["Ta", 0.0594, 0.1703, 0.3192], ["Ta", 0.3062, 0.1336, 0.3523], ["O", 0.1589, 0.3916, 0.5504], ["O", 0.4244, 0.5522, 0.5359], ["O", 0.5204, 0.5493, 0.615], ["Be", 0.7031, 0.2546, 0.45], ["O", 0.968, 0.2105, 0.2721], ["Ta", 0.2924, 0.7846, 0.8678], ["Ta", 0.2272, 0.9889, 0.6712], ["O", 0.9726, 0.1849, 0.3765], ["O", 0.291, 0.6529, 0.8252], ["O", 0.6071, 0.1632, 0.8022], ["O", 0.7217, 0.5292, 0.5714], ["Ta", 0.2162, 0.308, 0.6808], ["O", 0.7599, 0.3244, 0.596], ["O", 0.2036, 0.1439, 0.6948], ["O", 0.1404, 0.8311, 0.3136], ["O", 0.4345, 0.8321, 0.9121], ["O", 0.0351, 0.2688, 0.6858], ["O", 0.8742, 0.1967, 0.8312], ["O", 0.4433, 0.2561, 0.4158], ["O", 0.6179, 0.4999, 0.745], ["Ta", 0.2868, 0.4326, 0.389], ["O", 0.5879, 0.2005, 0.4852], ["O", 0.7282, 0.1468, 0.4215], ["Ta", 0.3694, 0.7609, 0.4218], ["O", 0.6795, 0.0589, 0.3042], ["Ta", 0.6154, 0.0933, 0.3595], ["O", 0.7748, 0.2826, 0.3424], ["O", 0.713, 0.1015, 0.6551], ["O", 0.7414, 0.9332, 0.5871], ["Ta", 0.4412, 0.3854, 0.7657], ["O", 0.4228, 0.3994, 0.6937], ["O", 0.2658, 0.228, 0.5032], ["Be", 0.8125, 0.4241, 0.3697], ["Ta", 0.3144, 0.4977, 0.5911], ["O", 0.5086, 0.9269, 0.3921], ["Ta", 0.117, 0.257, 0.5056], ["O", 0.1612, 0.3953, 0.3301], ["O", 0.0346, 0.8751, 0.6983], ["O", 0.8095, 0.6247, 0.6625], ["O", 0.6602, 0.9524, 0.8531], ["O", 0.6982, 0.4652, 0.3466], ["O", 0.2321, 0.7888, 0.3986], ["O", 0.9167, 0.7733, 0.3467], ["O", 0.0124, 0.7881, 0.4407], ["O", 0.64, 0.3913, 0.6524], ["Ta", 0.5728, 0.8158, 0.7234], ["N", 0.6791, 0.7388, 0.6927], ["Ta", 0.5976, 0.5595, 0.5386], ["O", 0.4993, 0.8382, 0.6654], ["O", 0.5197, 0.7181, 0.4355], ["Ta", 0.2455, 0.5514, 0.7684], ["O", 0.8375, 0.2373, 0.7484], ["O", 0.9239, 0.9893, 0.3149], ["H", 0.6765, 0.1347, 0.1988], ["H", 0.8464, 0.7245, 0.2363], ["H", 0.3669, 0.2906, 0.2659], ["H", 0.2165, 0.7576, 0.2898], ["H", 0.7314, 0.9795, 0.8765], ["H", 0.052, 0.6699, 0.9185], ["H", 0.5223, 0.8724, 0.8956], ["H", 0.4819, 0.5444, 0.8406]]}, "definitions": "The barrier for holes is the channel's valence edge less the insulator's, and that for electrons is the insulator's conduction edge less the channel's. By our own rule, the glass's valence edge passes over one filled level for every 20 anions, which in oxides usually puts it 0.2 to 0.7 eV under the highest, and with nitrogen can put it further. Its conduction edge passes over up to as many empty levels that are spread over fewer than ten atoms.", "run_times": ["r²SCAN and HSE06 on the channel in our DFT code, 2 runs (3 to 12 atoms): 24 to 45 s each on 16 vCPUs (AMD EPYC, Intel Xeon).", "melt, quench and vibrations of the glass with PET-MAD, 6 runs (97 atoms): 979 to 2,559 s each on 4 vCPUs (AMD EPYC, Intel Xeon).", "r²SCAN relaxation of the glass in our DFT code, 6 runs (97 atoms): 176 to 738 s each on 16 vCPUs (AMD EPYC, Intel Xeon).", "levels of the glass in our DFT code, once with HSE06 and twice with dielectric-dependent PBE0, 6 runs (97 atoms): 195 to 451 s each on 16 vCPUs (AMD EPYC).", "melt and quench of the film with PET-MAD, 16 runs (138 atoms): 1,253 to 2,501 s each on 4 vCPUs (AMD EPYC, Intel Xeon).", "relaxation of the sheet on the film with PET-MAD and D3, 16 runs (174 atoms): 424 to 708 s each on 4 vCPUs (AMD EPYC, Intel Xeon).", "r²SCAN+rVV10 relaxation of the stack in our DFT code, 16 runs (174 atoms): 92 to 639 s each on 16 vCPUs (AMD EPYC, Intel Xeon)."]}